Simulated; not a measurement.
{"fragment": "HN(CH3)2", "formula": "C2H7N", "face": "Mo(111)", "about": "Part of a network of reactions for the thermal atomic layer deposition of Mo on itself. The slab was cut from the crystal at rev-vdW-DF2's lattice (a = 3.149 Å), and is 9.7 Å thick, with its lowest 50% of atoms held. In rev-vdW-DF2 its surface energy is 8% above that of the lowest face that was tried, (110). In rev-vdW-DF2's tests of this slab with Cl, CO and an adatom, a finer k-mesh than the energies' moved an energy of adsorption by up to 0.03 eV (1.5%), a wider cell (where the site was the same) by 0.010 eV (0.6%), and more held layers by 0.06 eV (3.7%), where the percentages are of those energies' mean size.", "method": "Plane-wave PAW DFT. rev-vdW-DF2 made the structures and vibrations, from starts that learned potentials proposed, and r²SCAN+rVV10, optB88-vdW and RPBE are single points on those structures. optB88-vdW is close kin to rev-vdW-DF2, so their agreement shows little, and RPBE has no dispersion, so it binds large fragments too weakly. A star marks what is adsorbed. Each fragment is alone in its cell on a clean face, where a film that grows is crowded and rough. Energies are electronic, with no zero-point energy unless they say so. The slab is Mo84, with its lowest 42 atoms held, in a cell of 1.20 nm² by 27.5 Å, with a dipole correction. Its k-mesh is 2×2 shifted for structures and 3×3 shifted for energies, which are extrapolated from a Gaussian smearing of 0.2 eV. Each energy had a search for lower electronic states. rev-vdW-DF2's also tested for a magnet, and the other methods have spin only where it found one. Free molecules and solids were relaxed in rev-vdW-DF2 too, in cells and meshes of their own, and each method has one cutoff for them and the slab. Atoms count as bonded within 1.22 times the sum of their covalent radii plus 0.1 Å, and hollows of different stacking aren't told apart. Wavenumbers are with the slab held still, so by the reduced mass the stretch of a bond to one of its atoms is too low, by up to about half where that atom is much the lighter.", "search": "The learned potential PET-MAD relaxed 112 starts, which were made by docking it at random sites. It then tried 64 changes to the lowest. Another learned potential relaxed 144 more starts. DFT relaxed 5 of the proposed structures.", "known_errors": ["Against 9 binding energies of H, O and small molecules on Ru, Rh and Ir, derived from measurements, the mean absolute error was 0.33 eV (29% of the mean size) in rev-vdW-DF2, 0.49 (43%) in r²SCAN+rVV10, 0.33 (29%) in optB88-vdW and 0.29 (25%) in RPBE. In rev-vdW-DF2, all of them were too strong. RPBE's error is mostly that of NH₃ and two alkanes, which it binds too weakly or not at all. In rev-vdW-DF2, 7 differences between them of over 0.2 eV (0.61 on average) were 25% off, and 100% had the right sign. So rev-vdW-DF2 missed our pass mark (0.2 eV and 25%, with differences under 50% off and 85% right in sign). Trends between faces are barely tested. No measured case had a halogen, a precursor or a large ligand, or was on Mo or a compound.", "A random 75 early fragments were searched again, about three times as hard and from another seed. In rev-vdW-DF2 that found a state over 0.1 eV lower (3% of a mean formation energy) in 6 of them, by at most 0.8 eV. The larger ones among them had had about 50 to 65 starts on PET-MAD, where later ones have 112."], "adsorption_energy_eV": {"reaction": "HN(CH3)2(g) → HN(CH3)2*", "rev-vdW-DF2": -1.31, "r²SCAN+rVV10": -1.45, "optB88-vdW": -1.36, "RPBE": -0.62, "range": "0.83 eV, 70% of their mean size (0.14 eV without RPBE)", "signs": "agree"}, "formation_energy_eV": {"reaction": "2 CH4(g) + NH3(g) → HN(CH3)2* + 2 H2(g)", "rev-vdW-DF2": 0.58, "r²SCAN+rVV10": 0.66, "optB88-vdW": 0.52, "RPBE": 1.58, "range": "1.06 eV, 127% of their mean size (0.14 eV without RPBE)", "signs": "agree"}, "desorption": {"about": "Whole, by detailed balance with an ideal gas, assuming that every collision sticks with no barrier, on 15 sites a nm². It may react sooner. The adsorbate's atoms vibrate harmonically on a rigid slab, with imaginary modes and those under 50 cm⁻¹ raised to that, which understates the entropy of what is loosely bound.", "°C": [200, 300, 400], "rev-vdW-DF2_zero_point_change_on_adsorbing_eV": 0.06, "free_energy_of_adsorption_at_10_Pa_eV": {"rev-vdW-DF2": [-0.08, 0.15, 0.39], "r²SCAN+rVV10": [-0.22, 0.02, 0.26], "optB88-vdW": [-0.13, 0.11, 0.34], "RPBE": [0.61, 0.85, 1.09]}, "log10_rate_constant_per_s": {"rev-vdW-DF2": [3.2, 5.4, 6.9], "r²SCAN+rVV10": [1.7, 4.2, 5.9], "optB88-vdW": [2.7, 5.0, 6.6], "RPBE": [10.6, 11.5, 12.1], "range": [8.9, 7.3, 6.2], "range_without_RPBE": [1.5, 1.2, 1.0]}}, "in_rev-vdW-DF2": {"bonded": "N to 1 Mo", "bonds_to_the_slab_Å": {"N5–Mo(s)": [2.3]}, "own_bonds_Å": {"C1–N5": 1.48, "N5–C7": 1.48}, "bader_charge_e": 0.01, "bader_charges_e": {"C1": 0.29, "N5": -1.03, "C7": 0.29}, "work_function_eV": {"clean": 4.27, "with_it": 3.58}, "d_band_centre_of_the_bonded_atoms_when_clean_eV": -0.09, "largest_move_of_a_slab_atom_Å": 0.08, "wavenumbers_cm-1": "36 41 48 150 164 221 228 329 423 865 942 997 1042 1097 1178 1217 1381 1394 1409 1425 1440 1442 1450 2908 2909 2986 2989 3018 3020 3294", "structure_Å": "C1 0.00 0.00 3.02; H2 1.07 -0.27 3.01; H3 -0.56 -0.79 2.51; H4 -0.35 0.09 4.06; N5 -0.18 1.27 2.29; H6 -1.19 1.45 2.17; C7 0.42 2.41 3.02; H8 0.07 2.44 4.07; H9 1.52 2.30 3.02; H10 0.16 3.35 2.51; Mo(s) 0.44 1.18 0.07"}, "run_times": ["a search for a fragment's poses with the learned potential PET-MAD (94 atoms): 456 s on 16 vCPUs (Intel Xeon).", "relaxations with a learned potential, and not DFT (94 atoms): 25 s on one shared H100.", "rev-vdW-DF2 relaxation of a slab, 6 runs (84 to 94 atoms): 71 to 786 s each on 16 vCPUs (AMD EPYC, Intel Xeon).", "rev-vdW-DF2 single point on a slab, with a search for lower electronic states, 2 runs (84 atoms): 73 to 595 s each on 16 vCPUs (AMD EPYC, Intel Xeon).", "r²SCAN+rVV10 single point on a slab, with a search for lower electronic states, 2 runs (84 to 94 atoms): 220 to 638 s each on 16 vCPUs (AMD EPYC, Intel Xeon).", "optB88-vdW single point on a slab, with a search for lower electronic states, 2 runs (84 to 94 atoms): 70 to 90 s each on 16 vCPUs (AMD EPYC, Intel Xeon).", "RPBE single point on a slab, with a search for lower electronic states, 2 runs (84 to 94 atoms): 80 to 96 s each on 16 vCPUs (AMD EPYC).", "a run of the DFT code that needed more memory (94 atoms): 898 s on 16 vCPUs (AMD EPYC).", "rev-vdW-DF2 single point on a slab, with a search for lower electronic states (94 atoms): 314 s on 32 vCPUs (AMD EPYC).", "rev-vdW-DF2 force constants of an adsorbate by finite differences in the DFT code, 2 runs (94 atoms): 1,156 to 2,467 s each on 16 vCPUs (AMD EPYC, Intel Xeon)."]}